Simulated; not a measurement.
{"formula": "K2Na2Gd4Nb2O13", "space_group": "C2/c", "property": "magnetic ground state among collinear orders", "method": {"name": "r²SCAN", "program": "dft", "known_error": "On compounds whose moments are Gd's in our tests, it told rightly whether a magnet has a net moment or is an antiferromagnet in 74 of 88, and gave a net moment to 14 of the 68 antiferromagnets. Its competing phases and elements may have used any of our builds. Put on one zero, their energies agreed within 0.13 meV per atom in nine of ten, but about one magnetic run in fifty ended in another state."}, "notes": ["The moments are spins alone, and a site's is that within a sphere whose radius is about 0.4 of its atom's shortest bond.", "A label such as Gd1 counts that element's sites, in the structure's order.", "In a wide-gap oxide of Ti, V, Nb, Ta, Mo or W, the gap in r²SCAN is typically 0 to 15% below the measured edge of absorption, by our tests."], "caution": "Some of these results are doubtful; see the notes after them.", "structure": {"cell": {"a": 24.022, "b": 5.632, "c": 11.151, "beta": 116.38}, "sites": [["K", "8f", 0.2492, 0.0543, 0.1329], ["Na", "8f", 0.1587, 0.4612, 0.5225], ["Gd", "8f", 0.0623, 0.4632, 0.6717], ["Gd", "8f", 0.0626, 0.0463, 0.9496], ["Nb", "8f", 0.1506, 0.0348, 0.2824], ["O", "4e", 0, 0.7424, 0.25], ["O", "8f", 0.0009, 0.2513, 0.4764], ["O", "8f", 0.0999, 0.2311, 0.3396], ["O", "8f", 0.1298, 0.1905, 0.6373], ["O", "8f", 0.1314, 0.2754, 0.1395], ["O", "8f", 0.1345, 0.2265, 0.877], ["O", "8f", 0.2353, 0.0653, 0.376]], "relaxed_in": "r²SCAN", "starting_structure": "a measured one from the Crystallography Open Database"}, "values": {"magnetic_order": "antiferromagnetic", "kind_of_order_is_decided_in_this_method": false, "net_moment_μB_per_formula_unit": 0.0, "site_moments_μB": {"Gd1": [6.87, -6.87], "Gd2": [6.87, -6.87]}, "list_of_orders": [{"order": "the ground state's order (spins opposed in none of the Gd1–Gd2 pairs at 3.57 Å, all of the Gd2–Gd2 pairs at 3.69 Å, none of the Gd1–Gd2 pairs at 4.24 Å, all at 4.51 Å and none at 8.08 Å)", "energy_meV_per_magnetic_atom": -2.3}, {"order": "spins opposed in none of the Gd1–Gd2 pairs at 3.57 Å, all of the Gd2–Gd2 pairs at 3.69 Å, none of the Gd1–Gd2 pairs at 4.24 Å, all at 4.51 Å and all at 8.08 Å", "energy_meV_per_magnetic_atom": -2.3}, {"order": "spins opposed in all of the Gd1–Gd2 pairs at 3.57 Å, none of the Gd2–Gd2 pairs at 3.69 Å, all of the Gd1–Gd2 pairs at 4.24 Å, all at 4.51 Å and all at 8.08 Å", "energy_meV_per_magnetic_atom": -2.2}, {"order": "parallel spins", "energy_meV_per_magnetic_atom": 0}]}, "ground_state": {"method": "r²SCAN", "program": "dft", "energy_above_hull_meV_per_atom": 0}, "notes_on_the_results": {"notes": ["By their coarse meshes of k-points, the list's energies can be several meV off.", "The magnetic order is undecided, since the lowest states are too close to rank with confidence. One of them has a net moment of 7.0 μB per formula unit, and the values are for another. Spins are parallel out to 3.57 Å, and opposed in all of the Gd2–Gd2 pairs at 3.69 Å and in all of the Gd1–Gd1 pairs at 3.69 Å. The spins form alternating (1 0 −1) layers, 2.5 to 3.1 Å apart. The pairs that O bridges at over 140° are Gd–O–Gd at 4.51 Å (140°), all opposed.", "This is the lowest state found from 54 collinear starts. The list's distances and energies, per Gd, are from rougher runs with fewer k-points, on the structure relaxed from parallel spins. With the full k-points, and relaxed only where that promised a gain, this state lies 2.3 meV per Gd below parallel spins. Relaxing this order promised next to no gain, so its structure is the one to which the parallel start relaxed. The list leaves out further states, from −2.2 up."]}}